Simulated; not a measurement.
{"formula": "MoH2Br6", "space_group": "P-1", "property": "relaxed structure and formation energy", "method": {"name": "r²SCAN+U+rVV10 (U = 2.7 eV on Mo)", "program": "dft", "known_error": "On molecular and organic crystals with hydrogen in our tests, none with a Hubbard U, it put 14 formation energies 0.1 eV per atom below their measured enthalpies, and made volumes 5% too small, on average. Its competing phases and elements may have used any of our builds. Put on one zero, their energies agreed within 0.13 meV per atom in nine of ten, but about one magnetic run in fifty ended in another state."}, "notes": ["DFT took every step of the relaxation. No distortion of lower symmetry was looked for, except any that an order of spins or orbitals brings, so the crystal may be unstable against one.", "The hull is built from a list of measured and predicted phases of these elements, in the same method. Most of those were relaxed by a learned potential and then loosely by DFT, which in a few left the potential's cell as it was.", "The energies of the metals with a U, and of O₂, F₂ and Cl₂, each have a shift that is fitted to measured formation enthalpies.", "The formation energy leaves out zero-point energy, which matters with so much hydrogen.", "A label such as Mo1 counts that element's sites, in the structure's order.", "The formation energy is relative to Mo's fitted energy, H₂ molecules and solid Br₂.", "Our list of phases has no other structure of this formula, so none was compared.", "r²SCAN+U+rVV10 can choose the wrong magnetic order, or give one to a crystal that really has none."], "caution": "Some of these results are doubtful; see the notes after them.", "values": {"formation_energy_eV_per_atom": -0.449, "energy_above_hull_meV_per_atom": 66, "band_gap_eV": 0.18, "gap_is_direct": true, "least_direct_gap_eV": 0.18, "density_g_per_cm3": 4.11, "volume_Å3_per_atom": 25.92, "magnetic_order": "ferromagnetic", "kind_of_order_is_decided_in_this_method": false, "net_moment_μB_per_formula_unit": 2.0, "dimensions_of_bonding": 1, "is_polar": false, "nearest_neighbours_Å": {"H–Br": 1.44, "Mo–Br": 2.56}, "neighbours": {"Mo1 and Mo2": "6 Br at 2.56 to 2.65 Å [MoBr₆ octahedron, angles 87 to 93°]", "H1 and H2": "1 Br at 1.44 Å, facing 1 Br at 2.52 to 2.61 Å (Br–H···Br 163 to 167°)", "Br1 and Br6": "1 Mo at 2.56 Å and 1 Br at 2.87 Å (Mo–Br–Br 104°)", "Br2": "2 Mo at 2.64 Å (94° apart)", "Br3 and Br4": "1 H at 1.44 Å", "Br5": "1 H at 2.61 Å (bonded to another atom) and 2 Mo at 2.65 Å (Mo–Br–Mo 93°)"}, "shortest_distances_of_other_pairs_Å": {"Mo–Mo": 3.84}, "lowest_mixture_of_other_formulas": [{"formula": "HBr", "space_group": "Cmc2_1", "share_of_atoms": 0.444, "formation_energy_eV_per_atom": -0.264, "structure_is_from": "the Materials Project"}, {"formula": "MoBr3", "space_group": "R-3", "share_of_atoms": 0.444, "formation_energy_eV_per_atom": -0.895, "structure_is_by_analogy": true}, {"formula": "Br2", "share_of_atoms": 0.111}], "energy_above_that_mixture_meV_per_atom": 66}, "structure": {"cell": {"a": 7.685, "b": 7.488, "c": 9.684, "alpha": 90.09, "beta": 78.64, "gamma": 59.34}, "sites": [["Mo", "1a", 0, 0, 0], ["Mo", "1d", 0.5, 0, 0], ["H", "2i", 0.0603, 0.7723, 0.4795], ["H", "2i", 0.2877, 0.0972, 0.6253], ["Br", "2i", 0.1413, 0.663, 0.1178], ["Br", "2i", 0.1318, 0.1517, 0.1729], ["Br", "2i", 0.2419, 0.2654, 0.5398], ["Br", "2i", 0.2658, 0.7352, 0.4676], ["Br", "2i", 0.3678, 0.8507, 0.8243], ["Br", "2i", 0.3637, 0.3372, 0.8826]], "relaxed_in": "r²SCAN+U+rVV10 (U = 2.7 eV on Mo)", "before_relaxation": {"source": "a calculated one from the Alexandria database", "space_group": "P-1", "cell": {"a": 7.669, "b": 8.71, "c": 10.356, "alpha": 79.62, "beta": 79.32, "gamma": 64.82}, "sites": [["Mo", "1a", 0, 0, 0], ["Mo", "1d", 0.5, 0, 0], ["H", "2i", 0.0617, 0.7539, 0.5171], ["H", "2i", 0.2735, 0.1322, 0.6219], ["Br", "2i", 0.1149, 0.7054, 0.1117], ["Br", "2i", 0.1717, 0.0809, 0.1567], ["Br", "2i", 0.2462, 0.2573, 0.5065], ["Br", "2i", 0.2536, 0.7435, 0.5245], ["Br", "2i", 0.3302, 0.9163, 0.8412], ["Br", "2i", 0.3863, 0.2937, 0.8883]]}}, "notes_on_the_results": {"notes": ["The crystal's relaxation moved far from the starting structure.", "Through its 6 Br, each Mo shares edges with 2 Mo.", "The strongest bonds, judged by their lengths, form chains and separate HBr groups, and the shortest contact between those is H–Br at 2.52 Å. That joins two of one kind of part, and not parts of different kinds. Between atoms other than H it is Br–Br at 2.87 Å.", "Started from a learned potential's guess instead, DFT relaxes the crystal into another form, which isn't clearly lower.", "The magnetic order is undecided, since the lowest states are too close to rank with confidence.", "Occupations of the d shells' natural orbitals, out of 1 for each spin, with U = 2.7 eV on Mo: Mo1, majority 0.99 × 2, 0.93, 0.43, 0.38 and minority 0.32, 0.29, 0.11 × 2, 0.07; Mo2, majority 0.99 × 2, 0.92, 0.44, 0.39 and minority 0.32, 0.29, 0.11 × 2, 0.07.", "The electrons with a U may settle in several states, and this is the lowest that a search found in this cell.", "The band gap is direct, at the zone-boundary point k = (0, 0, 0.5). Both edges of the gap belong to the majority spin. Here k is in the reciprocal axes of the conventional cell.", "A U works against bonds between atoms of Mo or W, and favours moments in their place. In our tests the U stretched the Mo–Mo pairs of four halides 0.6 to 0.7 Å beyond their measured lengths, which r²SCAN alone missed by 0.2 to 0.3. It stretched two other crystals' by 0.2, and left several as they were. In this crystal, atoms of Mo or W have moments, and their polyhedra share edges or faces. Not all such neighbours really bond. But if these do, their moments, their couplings and the gap may be false, and a form with shorter bonds may be more stable.", "The gap in r²SCAN+U+rVV10 may be too narrow, but a U on Mo or W can also open a gap in a crystal that is really a metal."]}, "run_times": {"relaxation_and_ground_state": ["The learned potential PET-MAD, first guess at the structure, which DFT may not use (18 atoms): 12 s on 4 vCPUs (Intel Xeon).", "r²SCAN+U+rVV10 single point, 62 runs: from 5 s (18 atoms, 48 k-points, light settings) to 51 s (36 atoms, 24 k-points, spin-polarised, light settings) on 16 vCPUs, summing to 21 min.", "r²SCAN+U+rVV10 search for the lowest filling of the orbitals, 4 runs (18 atoms, 8 k-points, spin-polarised, light settings): 48 s to 13 min each on 4 vCPUs (Intel Xeon), summing to 27 min.", "r²SCAN+U+rVV10 relaxation, 15 runs (spin-polarised): from 24 s (18 atoms, 3×3×3 k-mesh, 2 steps) to 9.8 min (36 atoms, 128 k-points, 20 steps) on 16 vCPUs, summing to 46 min.", "r²SCAN+U+rVV10 relaxation, 4 runs (spin-polarised): from 12 min (36 atoms, 48 k-points, 2 steps) to 3.0 h (72 atoms, 12 k-points, 17 steps) on 32 vCPUs (Intel Xeon), summing to 4.7 h.", "r²SCAN+U+rVV10 single point, 2 runs (spin-polarised): 3.8 min (36 atoms, 48 k-points) and 17 min (72 atoms, 24 k-points) on 32 vCPUs (Intel Xeon).", "r²SCAN+U+rVV10 single point with band energies, 2 runs (18 atoms, 256 k-points, spin-polarised): 30 s (bands at 24 k-points) and 1.9 min (bands at 179 k-points) on 16 vCPUs.", "Together these used 182 vCPU-hours."]}}